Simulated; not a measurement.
{"material": "amorphous Si₀.₉Al₀.₁O₁.₄₂N₀.₃₅ on 4H-SiC", "family": "amorphous insulators on GaN and silicon carbide", "design": {"channel": "4H-SiC", "host": "Si", "guest": "Al", "share": 0.1, "nitrogen": 0.2}, "what": "one periodic stack of amorphous Si₀.₉Al₀.₁O₁.₄₂N₀.₃₅ and 4H-SiC(0001), with two interfaces", "formula": "Al4C120H24N16O66Si156", "method": "Quenched from the melt with the learned potential PET-MAD, and partly relaxed in r²SCAN with the channel's inner planes held. The barriers use this stack's line-up, HSE06 edges for the channel, and dielectric-dependent PBE0 edges for the vibrating glass. The channel is two mirrored halves, whose backs are capped with hydrogen and face each other across a gap.", "check_against_measurements": {"summary": "Barriers for holes were compared with 18 photoemission values from three groups, mostly of simple oxides on GaN. A change of insulator within one group's values was 0.63 eV off, against 1.03 eV for predicting no change, but among the metal oxides alone it was hardly better than predicting no change. Barriers for electrons failed the same check (1.6 eV off, no better than no change), and oxynitrides, the interface's own dipole and the other properties are unchecked.", "properties": {"barrier for holes": {"bar": "missed, with an error in a change of 0.63 eV, where 0.5 was allowed and predicting no change gives 1.03", "least_change_taken_as_resolved": "0.65 eV"}}, "failed": {"barrier for electrons": "an error in a change of 1.63 eV, against a bar of 0.50 and 1.60 for predicting no change"}}, "known_limit": "Against 12 measured cases on GaN and SiC, ten of this method's conduction edges were within about 0.8 eV, as often high as low. MgO's was about 3 eV too low, and that of an oxide of Al and Ti 1.5 eV too high. So a change in the barrier for electrons between insulators was no better than predicting none.", "caveats": ["By our own rule, a cell is partly crystallised if its cations' strongest Bragg peak is over half a perfect crystal's. Glassy ones have 0.15 to 0.4 of it, and some lie between.", "The hybrid's gaps of these glasses can miss those of real films by about 2 eV either way. Silica's is 9.9 eV against a measured 8.9 (Afanas'ev and Stesmans, 2000), and MgO's barriers on GaN are 2.3 eV for holes and 0.1 for electrons, against a measured 1.2 and 2.8 (Supardan and colleagues, 2019)."], "against_photoemission": "This very pair wasn't compared. In the check's SiO₂ on 4H-SiC, the insulator's conduction edge over the channel's valence edge is 0.13 eV above one group's measured value, and the barrier for holes is 0.88 eV above one group's measured value. Nitrogen moves the valence edge, and this design may miss by another amount.", "quench_ps": 13.8, "partly_crystallised": false, "strongest_bragg_peak_of_the_cations": 0.217, "barriers_ev": {"electrons": 2.432, "holes": 1.663}, "r2scan_gap_at_one_k_point_ev": 1.29, "largest_force_left_ev_angstrom": 0.132, "structure_from_learned_potential": {"lattice_angstrom": [[9.228, 5.328, 0.0], [-9.228, 5.328, 0.0], [0.0, 0.0, 46.355]], "sites_fractional": [["Si", 0.0102, 0.5351, 0.5911], ["Si", 0.152, 0.8134, 0.5896], ["Si", 0.0, 0.0042, 0.5837], ["Si", 0.1653, 0.3453, 0.5922], ["Si", 0.3283, 0.6763, 0.594], ["Si", 0.3367, 0.1716, 0.593], ["Si", 0.4996, 0.5028, 0.5901], ["Si", 0.6565, 0.8276, 0.5909], ["Si", 0.5018, 0.0007, 0.5934], ["Si", 0.6669, 0.3395, 0.5912], ["Si", 0.8323, 0.6754, 0.5929], ["Si", 0.8366, 0.1726, 0.5927], ["C", 0.1739, 0.6702, 0.5727], ["C", 0.3282, 0.9968, 0.581], ["C", 0.1676, 0.1738, 0.5794], ["C", 0.3337, 0.5071, 0.5791], ["C", 0.4988, 0.8371, 0.5779], ["C", 0.4983, 0.334, 0.5767], ["C", 0.6655, 0.6685, 0.5768], ["C", 0.8302, 0.0009, 0.5786], ["C", 0.6679, 0.1705, 0.5793], ["C", 0.8315, 0.5079, 0.5785], ["C", 0.9978, 0.8374, 0.5771], ["C", 0.9987, 0.3452, 0.5798], ["Si", 0.1684, 0.6667, 0.5347], ["Si", 0.3331, 0.9989, 0.5382], ["Si", 0.1681, 0.1688, 0.5367], ["Si", 0.333, 0.5023, 0.5377], ["Si", 0.4985, 0.8332, 0.5374], ["Si", 0.4998, 0.3332, 0.5367], ["Si", 0.6661, 0.6663, 0.5367], ["Si", 0.8317, 0.9997, 0.5365], ["Si", 0.6669, 0.1673, 0.5376], ["Si", 0.8328, 0.5014, 0.5373], ["Si", 0.9994, 0.8329, 0.536], ["Si", 0.9998, 0.337, 0.5379], ["C", 0.1667, 0.5, 0.5234], ["C", 0.3333, 0.8333, 0.5234], ["C", 0.1667, 1.0, 0.5234], ["C", 0.3333, 0.3333, 0.5234], ["C", 0.5, 0.6667, 0.5234], ["C", 0.5, 0.1667, 0.5234], ["C", 0.6667, 0.5, 0.5234], ["C", 0.8333, 0.8333, 0.5234], ["C", 0.6667, 1.0, 0.5234], ["C", 0.8333, 0.3333, 0.5234], ["C", 0.0, 0.6667, 0.5234], ["C", 0.0, 0.1667, 0.5234], ["Si", 0.1667, 0.5, 0.4826], ["Si", 0.3333, 0.8333, 0.4826], ["Si", 0.1667, 1.0, 0.4826], ["Si", 0.3333, 0.3333, 0.4826], ["Si", 0.5, 0.6667, 0.4826], ["Si", 0.5, 0.1667, 0.4826], ["Si", 0.6667, 0.5, 0.4826], ["Si", 0.8333, 0.8333, 0.4826], ["Si", 0.6667, 1.0, 0.4826], ["Si", 0.8333, 0.3333, 0.4826], ["Si", 0.0, 0.6667, 0.4826], ["Si", 0.0, 0.1667, 0.4826], ["C", 0.1667, 0.6667, 0.4689], ["C", 0.3333, 0.0, 0.4689], ["C", 0.1667, 0.1667, 0.4689], ["C", 0.3333, 0.5, 0.4689], ["C", 0.5, 0.8333, 0.4689], ["C", 0.5, 0.3333, 0.4689], ["C", 0.6667, 0.6667, 0.4689], ["C", 0.8333, 0.0, 0.4689], ["C", 0.6667, 0.1667, 0.4689], ["C", 0.8333, 0.5, 0.4689], ["C", 0.0, 0.8333, 0.4689], ["C", 0.0, 0.3333, 0.4689], ["Si", 0.1667, 0.6667, 0.4282], ["Si", 0.3333, 0.0, 0.4282], ["Si", 0.1667, 0.1667, 0.4282], ["Si", 0.3333, 0.5, 0.4282], ["Si", 0.5, 0.8333, 0.4282], ["Si", 0.5, 0.3333, 0.4282], ["Si", 0.6667, 0.6667, 0.4282], ["Si", 0.8333, 0.0, 0.4282], ["Si", 0.6667, 0.1667, 0.4282], ["Si", 0.8333, 0.5, 0.4282], ["Si", 0.0, 0.8333, 0.4282], ["Si", 0.0, 0.3333, 0.4282], ["C", 1.0, 0.5, 0.4148], ["C", 0.1667, 0.8333, 0.4148], ["C", 0.0, 0.0, 0.4148], ["C", 0.1667, 0.3333, 0.4148], ["C", 0.3333, 0.6667, 0.4148], ["C", 0.3333, 0.1667, 0.4148], ["C", 0.5, 0.5, 0.4148], ["C", 0.6667, 0.8333, 0.4148], ["C", 0.5, 1.0, 0.4148], ["C", 0.6667, 0.3333, 0.4148], ["C", 0.8333, 0.6667, 0.4148], ["C", 0.8333, 0.1667, 0.4148], ["Si", 1.0, 0.5, 0.3739], ["Si", 0.1667, 0.8333, 0.3739], ["Si", 0.0, 0.0, 0.3739], ["Si", 0.1667, 0.3333, 0.3739], ["Si", 0.3333, 0.6667, 0.3739], ["Si", 0.3333, 0.1667, 0.3739], ["Si", 0.5, 0.5, 0.3739], ["Si", 0.6667, 0.8333, 0.3739], ["Si", 0.5, 1.0, 0.3739], ["Si", 0.6667, 0.3333, 0.3739], ["Si", 0.8333, 0.6667, 0.3739], ["Si", 0.8333, 0.1667, 0.3739], ["C", 0.1667, 0.6667, 0.3603], ["C", 0.3333, 0.0, 0.3603], ["C", 0.1667, 0.1667, 0.3603], ["C", 0.3333, 0.5, 0.3603], ["C", 0.5, 0.8333, 0.3603], ["C", 0.5, 0.3333, 0.3603], ["C", 0.6667, 0.6667, 0.3603], ["C", 0.8333, 0.0, 0.3603], ["C", 0.6667, 0.1667, 0.3603], ["C", 0.8333, 0.5, 0.3603], ["C", 0.0, 0.8333, 0.3603], ["C", 0.0, 0.3333, 0.3603], ["H", 0.1667, 0.6667, 0.3372], ["H", 0.3333, 0.0, 0.3372], ["H", 0.1667, 0.1667, 0.3372], ["H", 0.3333, 0.5, 0.3372], ["H", 0.5, 0.8333, 0.3372], ["H", 0.5, 0.3333, 0.3372], ["H", 0.6667, 0.6667, 0.3372], ["H", 0.8333, 0.0, 0.3372], ["H", 0.6667, 0.1667, 0.3372], ["H", 0.8333, 0.5, 0.3372], ["H", 0.0, 0.8333, 0.3372], ["H", 0.0, 0.3333, 0.3372], ["Si", 0.0014, 0.5024, 0.0006], ["Si", 0.171, 0.8436, 0.998], ["Si", 0.9997, 0.0093, 0.9995], ["Si", 0.1653, 0.3373, 0.0013], ["Si", 0.3297, 0.6639, 0.0016], ["Si", 0.3348, 0.1763, 0.9998], ["Si", 0.501, 0.5001, 0.9984], ["Si", 0.6636, 0.8396, 0.9965], ["Si", 0.4969, 0.0011, 0.0044], ["Si", 0.6634, 0.3247, 0.9995], ["Si", 0.8444, 0.6707, 0.9963], ["Si", 0.8342, 0.1702, 0.0032], ["C", 0.1663, 0.6732, 0.0135], ["C", 0.3307, 0.0066, 0.0142], ["C", 0.1667, 0.1708, 0.0137], ["C", 0.3358, 0.5002, 0.0141], ["C", 0.4982, 0.8314, 0.0136], ["C", 0.5032, 0.3368, 0.0134], ["C", 0.6711, 0.6714, 0.0089], ["C", 0.8301, 0.9991, 0.0136], ["C", 0.6666, 0.1658, 0.0155], ["C", 0.8313, 0.4992, 0.0115], ["C", 0.0023, 0.8399, 0.0114], ["C", 0.0007, 0.338, 0.0157], ["Si", 0.1665, 0.6683, 0.0542], ["Si", 0.3317, 0.001, 0.0547], ["Si", 0.1667, 0.1672, 0.0544], ["Si", 0.3338, 0.4995, 0.0546], ["Si", 0.5002, 0.8324, 0.0545], ["Si", 0.5006, 0.334, 0.0542], ["Si", 0.668, 0.668, 0.0527], ["Si", 0.8323, 0.9987, 0.0543], ["Si", 0.667, 0.1671, 0.0554], ["Si", 0.8326, 0.5, 0.0535], ["Si", 0.0004, 0.8345, 0.0534], ["Si", 0.0005, 0.3345, 0.0553], ["C", 0.1667, 0.5, 0.0678], ["C", 0.3333, 0.8333, 0.0678], ["C", 0.1667, 1.0, 0.0678], ["C", 0.3333, 0.3333, 0.0678], ["C", 0.5, 0.6667, 0.0678], ["C", 0.5, 0.1667, 0.0678], ["C", 0.6667, 0.5, 0.0678], ["C", 0.8333, 0.8333, 0.0678], ["C", 0.6667, 1.0, 0.0678], ["C", 0.8333, 0.3333, 0.0678], ["C", 0.0, 0.6667, 0.0678], ["C", 0.0, 0.1667, 0.0678], ["Si", 0.1667, 0.5, 0.1086], ["Si", 0.3333, 0.8333, 0.1086], ["Si", 0.1667, 1.0, 0.1086], ["Si", 0.3333, 0.3333, 0.1086], ["Si", 0.5, 0.6667, 0.1086], ["Si", 0.5, 0.1667, 0.1086], ["Si", 0.6667, 0.5, 0.1086], ["Si", 0.8333, 0.8333, 0.1086], ["Si", 0.6667, 1.0, 0.1086], ["Si", 0.8333, 0.3333, 0.1086], ["Si", 0.0, 0.6667, 0.1086], ["Si", 0.0, 0.1667, 0.1086], ["C", 0.1667, 0.6667, 0.1222], ["C", 0.3333, 0.0, 0.1222], ["C", 0.1667, 0.1667, 0.1222], ["C", 0.3333, 0.5, 0.1222], ["C", 0.5, 0.8333, 0.1222], ["C", 0.5, 0.3333, 0.1222], ["C", 0.6667, 0.6667, 0.1222], ["C", 0.8333, 0.0, 0.1222], ["C", 0.6667, 0.1667, 0.1222], ["C", 0.8333, 0.5, 0.1222], ["C", 0.0, 0.8333, 0.1222], ["C", 0.0, 0.3333, 0.1222], ["Si", 0.1667, 0.6667, 0.163], ["Si", 0.3333, 0.0, 0.163], ["Si", 0.1667, 0.1667, 0.163], ["Si", 0.3333, 0.5, 0.163], ["Si", 0.5, 0.8333, 0.163], ["Si", 0.5, 0.3333, 0.163], ["Si", 0.6667, 0.6667, 0.163], ["Si", 0.8333, 0.0, 0.163], ["Si", 0.6667, 0.1667, 0.163], ["Si", 0.8333, 0.5, 0.163], ["Si", 0.0, 0.8333, 0.163], ["Si", 0.0, 0.3333, 0.163], ["C", 1.0, 0.5, 0.1764], ["C", 0.1667, 0.8333, 0.1764], ["C", 0.0, 0.0, 0.1764], ["C", 0.1667, 0.3333, 0.1764], ["C", 0.3333, 0.6667, 0.1764], ["C", 0.3333, 0.1667, 0.1764], ["C", 0.5, 0.5, 0.1764], ["C", 0.6667, 0.8333, 0.1764], ["C", 0.5, 1.0, 0.1764], ["C", 0.6667, 0.3333, 0.1764], ["C", 0.8333, 0.6667, 0.1764], ["C", 0.8333, 0.1667, 0.1764], ["Si", 1.0, 0.5, 0.2173], ["Si", 0.1667, 0.8333, 0.2173], ["Si", 0.0, 0.0, 0.2173], ["Si", 0.1667, 0.3333, 0.2173], ["Si", 0.3333, 0.6667, 0.2173], ["Si", 0.3333, 0.1667, 0.2173], ["Si", 0.5, 0.5, 0.2173], ["Si", 0.6667, 0.8333, 0.2173], ["Si", 0.5, 1.0, 0.2173], ["Si", 0.6667, 0.3333, 0.2173], ["Si", 0.8333, 0.6667, 0.2173], ["Si", 0.8333, 0.1667, 0.2173], ["C", 0.1667, 0.6667, 0.2309], ["C", 0.3333, 0.0, 0.2309], ["C", 0.1667, 0.1667, 0.2309], ["C", 0.3333, 0.5, 0.2309], ["C", 0.5, 0.8333, 0.2309], ["C", 0.5, 0.3333, 0.2309], ["C", 0.6667, 0.6667, 0.2309], ["C", 0.8333, 0.0, 0.2309], ["C", 0.6667, 0.1667, 0.2309], ["C", 0.8333, 0.5, 0.2309], ["C", 0.0, 0.8333, 0.2309], ["C", 0.0, 0.3333, 0.2309], ["H", 0.1667, 0.6667, 0.254], ["H", 0.3333, 0.0, 0.254], ["H", 0.1667, 0.1667, 0.254], ["H", 0.3333, 0.5, 0.254], ["H", 0.5, 0.8333, 0.254], ["H", 0.5, 0.3333, 0.254], ["H", 0.6667, 0.6667, 0.254], ["H", 0.8333, 0.0, 0.254], ["H", 0.6667, 0.1667, 0.254], ["H", 0.8333, 0.5, 0.254], ["H", 0.0, 0.8333, 0.254], ["H", 0.0, 0.3333, 0.254], ["Si", 0.4186, 0.3398, 0.9418], ["Si", 0.9865, 0.2315, 0.8501], ["O", 0.9831, 0.0874, 0.8363], ["O", 0.6797, 0.68, 0.6764], ["Si", 0.5958, 0.8901, 0.9296], ["Si", 0.104, 0.3616, 0.6587], ["O", 0.5193, 0.7545, 0.8421], ["O", 0.5446, 0.4002, 0.6751], ["O", 0.4824, 0.0011, 0.9702], ["Si", 0.5196, 0.3615, 0.6409], ["O", 0.7078, 0.3785, 0.8642], ["Si", 0.6022, 0.1983, 0.9339], ["O", 0.954, 0.4707, 0.7123], ["O", 0.1676, 0.5236, 0.9177], ["N", 0.0068, 0.3539, 0.8248], ["O", 0.1701, 0.7909, 0.7813], ["O", 0.7387, 0.6137, 0.8976], ["O", 0.3071, 0.6312, 0.967], ["Si", 0.3105, 0.0787, 0.6567], ["O", 0.7665, 0.323, 0.9154], ["Al", 0.2636, 0.517, 0.7123], ["O", 0.2893, 0.304, 0.7784], ["O", 0.002, 0.0452, 0.9644], ["O", 0.1107, 0.6893, 0.6745], ["O", 0.9948, 0.8469, 0.8148], ["O", 0.7031, 0.0745, 0.6735], ["O", 0.1882, 0.0273, 0.8512], ["O", 0.4342, 0.8811, 0.6822], ["O", 0.388, 0.5104, 0.739], ["Si", 0.3607, 0.9335, 0.9448], ["O", 0.8169, 0.7073, 0.6269], ["O", 0.8229, 0.5383, 0.676], ["N", 0.0475, 0.6787, 0.6172], ["O", 0.4672, 0.1215, 0.6715], ["N", 0.4229, 0.2395, 0.8158], ["Si", 0.516, 0.1437, 0.8142], ["O", 0.6483, 0.2834, 0.9655], ["N", 0.1235, 0.3986, 0.7425], ["O", 0.4189, 0.8301, 0.9311], ["N", 0.6347, 0.8051, 0.9004], ["Si", 0.1627, 0.5013, 0.9519], ["O", 0.8918, 0.8588, 0.8667], ["O", 0.854, 0.9368, 0.6573], ["Si", 0.6853, 0.2261, 0.8526], ["O", 0.2046, 0.2196, 0.7255], ["O", 0.304, 0.3406, 0.9191], ["Si", 0.9695, 0.5344, 0.6797], ["O", 0.2321, 0.9163, 0.6439], ["O", 0.6516, 0.8538, 0.9609], ["O", 0.2629, 0.6728, 0.7158], ["O", 0.5923, 0.4441, 0.7771], ["Si", 0.2957, 0.3674, 0.8846], ["Si", 0.0027, 0.7197, 0.7956], ["Al", 0.8688, 0.3705, 0.8023], ["O", 0.8934, 0.6788, 0.9617], ["O", 0.3799, 0.9127, 0.7417], ["Al", 0.5095, 0.6946, 0.7534], ["N", 0.9717, 0.5685, 0.8129], ["N", 0.3635, 0.2047, 0.6297], ["O", 0.4244, 0.0811, 0.9257], ["N", 0.6631, 0.0721, 0.9238], ["Si", 0.712, 0.5909, 0.7593], ["O", 0.4905, 0.4829, 0.9629], ["O", 0.858, 0.3554, 0.7643], ["Si", 0.3595, 0.1587, 0.8499], ["O", 0.8501, 0.1539, 0.6272], ["N", 0.821, 0.1922, 0.8688], ["Si", 0.7403, 0.7731, 0.6471], ["O", 0.6364, 0.8044, 0.6259], ["O", 0.2511, 0.6219, 0.8251], ["O", 0.0711, 0.565, 0.8679], ["O", 0.6935, 0.5461, 0.7246], ["O", 0.5122, 0.4953, 0.6253], ["N", 0.0047, 0.1961, 0.6764], ["Si", 0.1859, 0.74, 0.6426], ["Si", 0.8117, 0.1932, 0.9054], ["O", 0.6562, 0.351, 0.6266], ["Si", 0.1665, 0.2233, 0.6913], ["Si", 0.3409, 0.8622, 0.7749], ["Si", 0.802, 0.7845, 0.8964], ["O", 0.3416, 0.2033, 0.9646], ["N", 0.1437, 0.3391, 0.9639], ["Si", 0.1731, 0.6451, 0.8952], ["O", 0.8803, 0.6609, 0.7695], ["N", 0.3032, 0.6956, 0.6289], ["Si", 0.4101, 0.6604, 0.816], ["O", 0.1336, 0.3064, 0.8715], ["N", 0.1849, 0.8629, 0.9595], ["Si", 0.0798, 0.5318, 0.8338], ["O", 0.4364, 0.0007, 0.7943], ["O", 0.8504, 0.1774, 0.9684], ["N", 0.6973, 0.2296, 0.8155], ["O", 0.5269, 0.0071, 0.6282], ["Si", 0.4081, 0.8271, 0.7151], ["O", 0.4187, 0.7466, 0.783], ["O", 0.1561, 0.3449, 0.627], ["Si", 0.0149, 0.9539, 0.8422], ["Si", 0.2449, 0.346, 0.7492], ["Si", 0.9765, 0.4043, 0.7408], ["Si", 0.4788, 0.7136, 0.8768], ["Si", 0.443, 0.3825, 0.7962], ["O", 0.957, 0.1969, 0.9188], ["Si", 0.5388, 0.0221, 0.6631], ["O", 0.6652, 0.7091, 0.7658], ["O", 0.4062, 0.538, 0.8786], ["O", 0.5514, 0.3402, 0.9226], ["Si", 0.8481, 0.0855, 0.6592], ["O", 0.9371, 0.8503, 0.9206], ["O", 0.3736, 0.2849, 0.8708], ["Al", 0.6999, 0.4388, 0.8976], ["O", 0.0219, 0.5056, 0.9653], ["O", 0.9969, 0.4304, 0.6577], ["N", 0.2471, 0.4085, 0.6816], ["O", 0.2104, 0.1095, 0.6782], ["Si", 0.6844, 0.5407, 0.6897], ["O", 0.5423, 0.8096, 0.7253], ["O", 0.4396, 0.5281, 0.8086], ["N", 0.4907, 0.1059, 0.8518], ["Si", 0.0233, 0.7791, 0.9379], ["O", 0.0914, 0.7211, 0.9122], ["O", 0.3388, 0.7374, 0.8826], ["Si", 0.9906, 0.1842, 0.9524]]}, "structure_after_r2scan": {"lattice_angstrom": [[9.228, 5.328, 0.0], [-9.228, 5.328, 0.0], [0.0, 0.0, 46.355]], "sites_fractional": [["Si", 0.0094, 0.531, 0.5909], ["Si", 0.1527, 0.8121, 0.5896], ["Si", 0.9994, 0.0021, 0.584], ["Si", 0.1653, 0.3417, 0.5922], ["Si", 0.3277, 0.6725, 0.594], ["Si", 0.3373, 0.1694, 0.5928], ["Si", 0.4995, 0.5003, 0.5902], ["Si", 0.6563, 0.8248, 0.591], ["Si", 0.5018, 0.9983, 0.5935], ["Si", 0.6671, 0.3372, 0.591], ["Si", 0.8318, 0.672, 0.5925], ["Si", 0.8362, 0.1694, 0.5927], ["C", 0.174, 0.6682, 0.5727], ["C", 0.3289, 0.995, 0.5808], ["C", 0.1678, 0.1715, 0.5792], ["C", 0.3334, 0.5041, 0.5791], ["C", 0.4984, 0.8347, 0.5781], ["C", 0.4988, 0.3325, 0.5767], ["C", 0.665, 0.6662, 0.5768], ["C", 0.8293, 0.9985, 0.5784], ["C", 0.6678, 0.1682, 0.5794], ["C", 0.8311, 0.505, 0.5782], ["C", 0.9977, 0.8355, 0.5771], ["C", 0.9987, 0.3424, 0.5798], ["Si", 0.1689, 0.6666, 0.5348], ["Si", 0.3331, 0.9984, 0.5382], ["Si", 0.1678, 0.1681, 0.5367], ["Si", 0.3331, 0.502, 0.5378], ["Si", 0.4985, 0.8327, 0.5375], ["Si", 0.4999, 0.3329, 0.5367], ["Si", 0.6658, 0.6659, 0.5368], ["Si", 0.8316, 0.9992, 0.5365], ["Si", 0.667, 0.167, 0.5378], ["Si", 0.8325, 0.5008, 0.5373], ["Si", 0.9994, 0.8329, 0.536], ["Si", 0.9998, 0.3369, 0.538], ["C", 0.1667, 0.5, 0.5234], ["C", 0.3333, 0.8333, 0.5234], ["C", 0.1667, 1.0, 0.5234], ["C", 0.3333, 0.3333, 0.5234], ["C", 0.5, 0.6667, 0.5234], ["C", 0.5, 0.1667, 0.5234], ["C", 0.6667, 0.5, 0.5234], ["C", 0.8333, 0.8333, 0.5234], ["C", 0.6667, 1.0, 0.5234], ["C", 0.8333, 0.3333, 0.5234], ["C", 0.0, 0.6667, 0.5234], ["C", 0.0, 0.1667, 0.5234], ["Si", 0.1667, 0.5, 0.4826], ["Si", 0.3333, 0.8333, 0.4826], ["Si", 0.1667, 1.0, 0.4826], ["Si", 0.3333, 0.3333, 0.4826], ["Si", 0.5, 0.6667, 0.4826], ["Si", 0.5, 0.1667, 0.4826], ["Si", 0.6667, 0.5, 0.4826], ["Si", 0.8333, 0.8333, 0.4826], ["Si", 0.6667, 1.0, 0.4826], ["Si", 0.8333, 0.3333, 0.4826], ["Si", 0.0, 0.6667, 0.4826], ["Si", 0.0, 0.1667, 0.4826], ["C", 0.1667, 0.6667, 0.4689], ["C", 0.3333, 0.0, 0.4689], ["C", 0.1667, 0.1667, 0.4689], ["C", 0.3333, 0.5, 0.4689], ["C", 0.5, 0.8333, 0.4689], ["C", 0.5, 0.3333, 0.4689], ["C", 0.6667, 0.6667, 0.4689], ["C", 0.8333, 0.0, 0.4689], ["C", 0.6667, 0.1667, 0.4689], ["C", 0.8333, 0.5, 0.4689], ["C", 0.0, 0.8333, 0.4689], ["C", 0.0, 0.3333, 0.4689], ["Si", 0.1667, 0.6667, 0.4282], ["Si", 0.3333, 0.0, 0.4282], ["Si", 0.1667, 0.1667, 0.4282], ["Si", 0.3333, 0.5, 0.4282], ["Si", 0.5, 0.8333, 0.4282], ["Si", 0.5, 0.3333, 0.4282], ["Si", 0.6667, 0.6667, 0.4282], ["Si", 0.8333, 0.0, 0.4282], ["Si", 0.6667, 0.1667, 0.4282], ["Si", 0.8333, 0.5, 0.4282], ["Si", 0.0, 0.8333, 0.4282], ["Si", 0.0, 0.3333, 0.4282], ["C", 1.0, 0.5, 0.4148], ["C", 0.1667, 0.8333, 0.4148], ["C", 0.0, 0.0, 0.4148], ["C", 0.1667, 0.3333, 0.4148], ["C", 0.3333, 0.6667, 0.4148], ["C", 0.3333, 0.1667, 0.4148], ["C", 0.5, 0.5, 0.4148], ["C", 0.6667, 0.8333, 0.4148], ["C", 0.5, 1.0, 0.4148], ["C", 0.6667, 0.3333, 0.4148], ["C", 0.8333, 0.6667, 0.4148], ["C", 0.8333, 0.1667, 0.4148], ["Si", 1.0, 0.5, 0.3739], ["Si", 0.1667, 0.8333, 0.3739], ["Si", 0.0, 0.0, 0.3739], ["Si", 0.1667, 0.3333, 0.3739], ["Si", 0.3333, 0.6667, 0.3739], ["Si", 0.3333, 0.1667, 0.3739], ["Si", 0.5, 0.5, 0.3739], ["Si", 0.6667, 0.8333, 0.3739], ["Si", 0.5, 1.0, 0.3739], ["Si", 0.6667, 0.3333, 0.3739], ["Si", 0.8333, 0.6667, 0.3739], ["Si", 0.8333, 0.1667, 0.3739], ["C", 0.1667, 0.6667, 0.3603], ["C", 0.3333, 0.0, 0.3603], ["C", 0.1667, 0.1667, 0.3603], ["C", 0.3333, 0.5, 0.3603], ["C", 0.5, 0.8333, 0.3603], ["C", 0.5, 0.3333, 0.3603], ["C", 0.6667, 0.6667, 0.3603], ["C", 0.8333, 0.0, 0.3603], ["C", 0.6667, 0.1667, 0.3603], ["C", 0.8333, 0.5, 0.3603], ["C", 0.0, 0.8333, 0.3603], ["C", 0.0, 0.3333, 0.3603], ["H", 0.1667, 0.6667, 0.3372], ["H", 0.3333, 0.0, 0.3372], ["H", 0.1667, 0.1667, 0.3372], ["H", 0.3333, 0.5, 0.3372], ["H", 0.5, 0.8333, 0.3372], ["H", 0.5, 0.3333, 0.3372], ["H", 0.6667, 0.6667, 0.3372], ["H", 0.8333, 0.0, 0.3372], ["H", 0.6667, 0.1667, 0.3372], ["H", 0.8333, 0.5, 0.3372], ["H", 0.0, 0.8333, 0.3372], ["H", 0.0, 0.3333, 0.3372], ["Si", 0.0015, 0.4989, 0.0005], ["Si", 0.1714, 0.8392, 0.9979], ["Si", 0.9997, 0.005, 0.9997], ["Si", 0.1655, 0.3333, 0.0015], ["Si", 0.3298, 0.6602, 0.0016], ["Si", 0.3353, 0.172, 1.0], ["Si", 0.501, 0.4959, 0.9983], ["Si", 0.6635, 0.8351, 0.9966], ["Si", 0.4973, 0.9975, 0.0041], ["Si", 0.6636, 0.321, 0.9994], ["Si", 0.8446, 0.6671, 0.9963], ["Si", 0.8344, 0.1667, 0.0031], ["C", 0.1664, 0.6697, 0.0135], ["C", 0.3314, 0.0031, 0.0141], ["C", 0.1671, 0.167, 0.0137], ["C", 0.3364, 0.4972, 0.014], ["C", 0.4982, 0.8282, 0.0136], ["C", 0.5037, 0.3336, 0.0134], ["C", 0.6712, 0.6677, 0.0088], ["C", 0.8301, 0.9957, 0.0136], ["C", 0.6668, 0.1624, 0.0154], ["C", 0.8313, 0.4958, 0.0115], ["C", 0.0026, 0.8366, 0.0114], ["C", 0.0007, 0.3348, 0.0156], ["Si", 0.1665, 0.6678, 0.0541], ["Si", 0.3317, 0.0004, 0.0545], ["Si", 0.1668, 0.1667, 0.0544], ["Si", 0.334, 0.4989, 0.0544], ["Si", 0.5001, 0.8317, 0.0544], ["Si", 0.5007, 0.3335, 0.054], ["Si", 0.668, 0.6672, 0.0525], ["Si", 0.8321, 0.9981, 0.0542], ["Si", 0.667, 0.1665, 0.0553], ["Si", 0.8324, 0.4991, 0.0534], ["Si", 0.0005, 0.8341, 0.0533], ["Si", 0.0003, 0.334, 0.0552], ["C", 0.1667, 0.5, 0.0678], ["C", 0.3333, 0.8333, 0.0678], ["C", 0.1667, 1.0, 0.0678], ["C", 0.3333, 0.3333, 0.0678], ["C", 0.5, 0.6667, 0.0678], ["C", 0.5, 0.1667, 0.0678], ["C", 0.6667, 0.5, 0.0678], ["C", 0.8333, 0.8333, 0.0678], ["C", 0.6667, 1.0, 0.0678], ["C", 0.8333, 0.3333, 0.0678], ["C", 0.0, 0.6667, 0.0678], ["C", 0.0, 0.1667, 0.0678], ["Si", 0.1667, 0.5, 0.1086], ["Si", 0.3333, 0.8333, 0.1086], ["Si", 0.1667, 1.0, 0.1086], ["Si", 0.3333, 0.3333, 0.1086], ["Si", 0.5, 0.6667, 0.1086], ["Si", 0.5, 0.1667, 0.1086], ["Si", 0.6667, 0.5, 0.1086], ["Si", 0.8333, 0.8333, 0.1086], ["Si", 0.6667, 1.0, 0.1086], ["Si", 0.8333, 0.3333, 0.1086], ["Si", 0.0, 0.6667, 0.1086], ["Si", 0.0, 0.1667, 0.1086], ["C", 0.1667, 0.6667, 0.1222], ["C", 0.3333, 0.0, 0.1222], ["C", 0.1667, 0.1667, 0.1222], ["C", 0.3333, 0.5, 0.1222], ["C", 0.5, 0.8333, 0.1222], ["C", 0.5, 0.3333, 0.1222], ["C", 0.6667, 0.6667, 0.1222], ["C", 0.8333, 0.0, 0.1222], ["C", 0.6667, 0.1667, 0.1222], ["C", 0.8333, 0.5, 0.1222], ["C", 0.0, 0.8333, 0.1222], ["C", 0.0, 0.3333, 0.1222], ["Si", 0.1667, 0.6667, 0.163], ["Si", 0.3333, 0.0, 0.163], ["Si", 0.1667, 0.1667, 0.163], ["Si", 0.3333, 0.5, 0.163], ["Si", 0.5, 0.8333, 0.163], ["Si", 0.5, 0.3333, 0.163], ["Si", 0.6667, 0.6667, 0.163], ["Si", 0.8333, 0.0, 0.163], ["Si", 0.6667, 0.1667, 0.163], ["Si", 0.8333, 0.5, 0.163], ["Si", 0.0, 0.8333, 0.163], ["Si", 0.0, 0.3333, 0.163], ["C", 1.0, 0.5, 0.1764], ["C", 0.1667, 0.8333, 0.1764], ["C", 0.0, 0.0, 0.1764], ["C", 0.1667, 0.3333, 0.1764], ["C", 0.3333, 0.6667, 0.1764], ["C", 0.3333, 0.1667, 0.1764], ["C", 0.5, 0.5, 0.1764], ["C", 0.6667, 0.8333, 0.1764], ["C", 0.5, 1.0, 0.1764], ["C", 0.6667, 0.3333, 0.1764], ["C", 0.8333, 0.6667, 0.1764], ["C", 0.8333, 0.1667, 0.1764], ["Si", 1.0, 0.5, 0.2173], ["Si", 0.1667, 0.8333, 0.2173], ["Si", 0.0, 0.0, 0.2173], ["Si", 0.1667, 0.3333, 0.2173], ["Si", 0.3333, 0.6667, 0.2173], ["Si", 0.3333, 0.1667, 0.2173], ["Si", 0.5, 0.5, 0.2173], ["Si", 0.6667, 0.8333, 0.2173], ["Si", 0.5, 1.0, 0.2173], ["Si", 0.6667, 0.3333, 0.2173], ["Si", 0.8333, 0.6667, 0.2173], ["Si", 0.8333, 0.1667, 0.2173], ["C", 0.1667, 0.6667, 0.2309], ["C", 0.3333, 0.0, 0.2309], ["C", 0.1667, 0.1667, 0.2309], ["C", 0.3333, 0.5, 0.2309], ["C", 0.5, 0.8333, 0.2309], ["C", 0.5, 0.3333, 0.2309], ["C", 0.6667, 0.6667, 0.2309], ["C", 0.8333, 0.0, 0.2309], ["C", 0.6667, 0.1667, 0.2309], ["C", 0.8333, 0.5, 0.2309], ["C", 0.0, 0.8333, 0.2309], ["C", 0.0, 0.3333, 0.2309], ["H", 0.1667, 0.6667, 0.254], ["H", 0.3333, 0.0, 0.254], ["H", 0.1667, 0.1667, 0.254], ["H", 0.3333, 0.5, 0.254], ["H", 0.5, 0.8333, 0.254], ["H", 0.5, 0.3333, 0.254], ["H", 0.6667, 0.6667, 0.254], ["H", 0.8333, 0.0, 0.254], ["H", 0.6667, 0.1667, 0.254], ["H", 0.8333, 0.5, 0.254], ["H", 0.0, 0.8333, 0.254], ["H", 0.0, 0.3333, 0.254], ["Si", 0.4202, 0.3309, 0.9419], ["Si", 0.985, 0.2112, 0.8503], ["O", 0.9822, 0.0676, 0.8362], ["O", 0.6828, 0.6726, 0.6763], ["Si", 0.5948, 0.8783, 0.9296], ["Si", 0.1077, 0.3558, 0.6588], ["O", 0.5187, 0.7344, 0.8421], ["O", 0.5467, 0.3929, 0.675], ["O", 0.4814, 0.9932, 0.9699], ["Si", 0.5205, 0.3574, 0.6407], ["O", 0.7052, 0.3594, 0.8641], ["Si", 0.6034, 0.1889, 0.934], ["O", 0.9594, 0.4643, 0.7129], ["O", 0.1668, 0.5116, 0.9178], ["N", 0.005, 0.333, 0.8251], ["O", 0.1689, 0.7683, 0.7812], ["O", 0.7394, 0.5991, 0.8974], ["O", 0.3058, 0.6258, 0.967], ["Si", 0.3107, 0.0718, 0.6563], ["O", 0.7666, 0.3109, 0.9153], ["Al", 0.2668, 0.5039, 0.7125], ["O", 0.2883, 0.2843, 0.778], ["O", 0.0013, 0.0382, 0.9645], ["O", 0.111, 0.687, 0.6748], ["O", 0.9948, 0.8265, 0.8147], ["O", 0.7036, 0.0691, 0.6734], ["O", 0.1864, 0.007, 0.8512], ["O", 0.4382, 0.8726, 0.6827], ["O", 0.3894, 0.4938, 0.7391], ["Si", 0.3612, 0.9255, 0.9443], ["O", 0.8174, 0.7022, 0.6267], ["O", 0.8254, 0.5297, 0.6763], ["N", 0.0461, 0.6731, 0.6169], ["O", 0.4644, 0.1113, 0.672], ["N", 0.4214, 0.2176, 0.8157], ["Si", 0.5148, 0.1218, 0.8145], ["O", 0.6482, 0.2762, 0.9655], ["N", 0.126, 0.3862, 0.7423], ["O", 0.4185, 0.8211, 0.9307], ["N", 0.6326, 0.7898, 0.9006], ["Si", 0.1624, 0.4941, 0.9521], ["O", 0.8902, 0.8392, 0.8663], ["O", 0.8538, 0.931, 0.6569], ["Si", 0.6837, 0.2069, 0.8528], ["O", 0.2016, 0.2041, 0.725], ["O", 0.3035, 0.326, 0.919], ["Si", 0.974, 0.5297, 0.6804], ["O", 0.232, 0.9102, 0.6431], ["O", 0.6504, 0.8447, 0.961], ["O", 0.2648, 0.6592, 0.7149], ["O", 0.5904, 0.4232, 0.7766], ["Si", 0.2944, 0.3494, 0.8845], ["Si", 0.0016, 0.6982, 0.7958], ["Al", 0.8681, 0.3488, 0.8024], ["O", 0.8955, 0.6728, 0.962], ["O", 0.3824, 0.8949, 0.7423], ["Al", 0.5106, 0.6766, 0.7537], ["N", 0.9708, 0.5473, 0.8128], ["N", 0.3663, 0.1993, 0.6296], ["O", 0.4267, 0.0727, 0.9252], ["N", 0.6638, 0.0608, 0.9241], ["Si", 0.7111, 0.5723, 0.7596], ["O", 0.4904, 0.475, 0.9627], ["O", 0.8593, 0.3376, 0.7643], ["Si", 0.3577, 0.1388, 0.85], ["O", 0.8504, 0.1498, 0.6272], ["N", 0.8205, 0.1752, 0.8691], ["Si", 0.7403, 0.7668, 0.6471], ["O", 0.6357, 0.7982, 0.6261], ["O", 0.2498, 0.5981, 0.8253], ["O", 0.0702, 0.5475, 0.8679], ["O", 0.6929, 0.5339, 0.7246], ["O", 0.5114, 0.4907, 0.6254], ["N", 0.0048, 0.1898, 0.6761], ["Si", 0.183, 0.733, 0.6425], ["Si", 0.8116, 0.1803, 0.9056], ["O", 0.6576, 0.349, 0.6263], ["Si", 0.1648, 0.2123, 0.691], ["Si", 0.3399, 0.8402, 0.7753], ["Si", 0.8015, 0.7697, 0.8963], ["O", 0.3425, 0.1953, 0.9646], ["N", 0.1441, 0.333, 0.964], ["Si", 0.1725, 0.6313, 0.895], ["O", 0.8794, 0.6402, 0.7695], ["N", 0.3001, 0.6879, 0.629], ["Si", 0.4087, 0.637, 0.8164], ["O", 0.1321, 0.2872, 0.8716], ["N", 0.1855, 0.8559, 0.9591], ["Si", 0.0782, 0.5106, 0.8339], ["O", 0.4346, 0.9762, 0.7953], ["O", 0.8523, 0.1731, 0.9683], ["N", 0.696, 0.2087, 0.8156], ["O", 0.5263, 0.0014, 0.6285], ["Si", 0.4112, 0.8126, 0.7153], ["O", 0.417, 0.7233, 0.7831], ["O", 0.1567, 0.3377, 0.6269], ["Si", 0.0139, 0.934, 0.842], ["Si", 0.2446, 0.3296, 0.7491], ["Si", 0.979, 0.3922, 0.7409], ["Si", 0.4775, 0.6966, 0.8769], ["Si", 0.4416, 0.3603, 0.7961], ["O", 0.9574, 0.1861, 0.9189], ["Si", 0.5381, 0.0141, 0.6634], ["O", 0.6648, 0.6902, 0.7667], ["O", 0.4037, 0.5204, 0.8785], ["O", 0.5526, 0.3311, 0.9226], ["Si", 0.8484, 0.0799, 0.6589], ["O", 0.9376, 0.8385, 0.9201], ["O", 0.3713, 0.2662, 0.8706], ["Al", 0.6999, 0.4242, 0.8972], ["O", 0.0224, 0.5005, 0.9652], ["O", 0.004, 0.4285, 0.6582], ["N", 0.2496, 0.3971, 0.6815], ["O", 0.206, 0.098, 0.6773], ["Si", 0.6863, 0.5325, 0.6897], ["O", 0.5426, 0.7904, 0.7253], ["O", 0.4378, 0.5047, 0.809], ["N", 0.4896, 0.0875, 0.852], ["Si", 0.0244, 0.769, 0.9377], ["O", 0.0922, 0.7096, 0.9119], ["O", 0.3382, 0.722, 0.8823], ["Si", 0.9918, 0.178, 0.9526]]}, "definitions": "The barrier for holes is the channel's valence edge less the insulator's, and that for electrons is the insulator's conduction edge less the channel's. By our own rule, the glass's valence edge passes over one filled level for every 20 anions, which in oxides usually puts it 0.2 to 0.7 eV under the highest, and with nitrogen can put it further. Its conduction edge passes over up to as many empty levels that are spread over fewer than ten atoms.", "run_times": ["r²SCAN and HSE06 on the channel's crystal (8 atoms): 8 s on 16 vCPUs (Intel Xeon).", "melt, quench and vibrations of the glass with PET-MAD, 6 runs (119 atoms): 1,418 to 2,712 s each on 4 vCPUs (AMD EPYC, Intel Xeon).", "r²SCAN relaxation of the glass in the DFT code, 6 runs (119 atoms): 96 to 355 s each on 16 vCPUs (AMD EPYC, Intel Xeon).", "levels of the glass in the DFT code, once with HSE06 and twice with dielectric-dependent PBE0, 6 runs (119 atoms): 161 to 348 s each on 16 vCPUs (AMD EPYC, Intel Xeon).", "melt and quench of the insulator on the channel with PET-MAD, 10 runs (290 atoms): 1,422 to 2,674 s each on 16 vCPUs (AMD EPYC).", "r²SCAN relaxation of the stack in the DFT code, 10 runs (386 atoms): 155 to 430 s each on 16 vCPUs (Intel Xeon)."]}